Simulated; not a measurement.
{"material": "amorphous SiO₂/largely crystalline HfO₂ with an oxide layer of 75% W and 25% Nb", "family": "dipole layers between amorphous silica and largely crystalline hafnia", "design": {"dopant": "W", "codopant": "Nb", "share": 25}, "added_cations_1e14_per_cm2": {"Nb": 1.81, "W": 5.44}, "method": "Learned potentials made this structure. NEP89 quenched the two films, and PET-MAD relaxed them, and then, with every mass set to 25 u, melted the middle of the stack at 5000 K, held it at 3200 K for 4.5 ps, cooled it to 1400 K in 9 ps and then to 100 K, and relaxed it. r²SCAN at 500 eV (PAW, Γ point, dipole correction) then relaxed it for up to 12 steps, towards 0.12 eV/Å. Atoms tagged 0 stayed where the potentials put them, and those tagged 2 moved as one body. The undoped stacks' and crystalline oxides' values were calculated beforehand in the DFT code, with the same PAW files. A threshold shift is the vacuum step of a blank, which is the same stack with a layer of HfO₂, less this stack's.", "check_against_measurements": "This method missed its check: for six elements, differences between mean shifts were 0.32 V off, where 0.25 was allowed and predicting no change gives 0.44. That supports a large change's direction, and not its size. The other quantities are unchecked. No measured shift was compared for Nb. No measured shift was compared for W.", "limits": "There is no silicon channel, gate metal or fixed charge, and the layer was put at the interface by hand. The potentials have no explicit long-range electrostatics. PET-MAD's energies favour large dipoles more than r²SCAN's do, so it probably exaggerates differences between layers. The slab's free faces can set its gap. The melt's height is fixed by an assumed volume for each oxide, which the added thickness mostly repeats.", "note": "This is one small glass. Its step scatters from glass to glass by 0.6 to 1.2 V, depending on the layer, so only the mean of many is a prediction. A state's shares are as the DFT code divides it among the atoms, and another division would give other shares.", "zero_of_the_shifts": "The blank only adds HfO₂ to HfO₂, which should shift nothing, yet its vacuum step lies 0.26 ± 0.05 V from that of the stack with no layer, for an unknown cause. So the zero of these shifts is unsure by about that much, and those from the blank were mostly more negative than the measured ones. This layer's mean shift is negative from the blank and positive from the stack with no layer, so the calculation doesn't show which way it moves a threshold.", "threshold_shift_of_all_cells_V": {"mean": -0.154, "standard_error": 0.077, "cells": 127, "mean_from_the_stack_with_no_layer": 0.11}, "r2SCAN": {"vacuum_step_hafnia_less_silica_eV": -0.325, "slab_gap_eV": 2.339, "highest_filled_state_shares": {"O": 0.96, "Si": 0.0, "Hf": 0.04, "Nb": 0.0, "W": 0.0}, "lowest_empty_state_shares": {"O": 0.33, "Si": 0.01, "Hf": 0.02, "Nb": 0.35, "W": 0.28}, "threshold_shift_V": -1.452, "largest_force_left_eV_per_angstrom": 0.074, "dopants": {"Nb": {"effective_coordination_number": 4.64, "oxygen_bond_angstrom": 1.915, "share_of_its_oxygens_on_Si": 0.5, "share_of_its_oxygens_on_Hf": 0.2}, "W": {"effective_coordination_number": 4.66, "oxygen_bond_angstrom": 1.844, "share_of_its_oxygens_on_Si": 0.1, "share_of_its_oxygens_on_Hf": 0.69}}, "Si_O_Si_bridges": 41, "oxygens_on_one_Si": 14, "O_O_bonds": 0}, "structure_from_the_learned_potentials": {"cell_angstrom": [10.5, 10.5, 31.0], "elements": "O O Si O Si Si Si O O O O Si O O O O O O O Si O Si O Si O Si Si O O Si O Si O O O O O Si O O Si O Si Si O O Si O O O O Si Si O O O Si O Si O O O O O O O O Si O Si Si O O O O O Hf O O Hf Hf Hf O O Hf O O O O O Hf O O Hf Hf Hf Hf O O O O O Hf O Hf O O O Hf O O O O O O O Hf Hf Hf Hf Hf O Hf Hf O O O O O O Hf O O Hf O O O Hf O O Hf O O O O O Nb Nb O O O O O O O O W O O W W W O O W O O O O O O O O O W", "tags": "1010111001001001011010101001001001000011101110100000010011100111011000101121211111112112222112121211112112212112222211111121211111112111122111111111111111111111111111111111111", "positions_angstrom": [[3.551, 1.016, 10.003], [4.858, 1.587, 7.723], [4.988, 6.907, 9.601], [4.294, 5.002, 6.801], [0.821, 3.503, 11.193], [2.43, 1.231, 11.165], [5.378, 4.777, 19.38], [9.667, 4.363, 6.206], [8.791, 8.791, 8.349], [9.034, 0.716, 12.31], [9.619, 6.216, 7.869], [8.195, 3.984, 6.826], [4.164, 6.035, 10.698], [8.882, 0.385, 5.254], [7.023, 5.058, 6.47], [10.078, 3.947, 10.339], [2.601, 3.229, 5.99], [1.175, 0.421, 14.587], [7.847, 2.573, 10.731], [2.325, 1.642, 6.091], [8.859, 7.52, 18.666], [7.65, 1.052, 6.1], [3.1, 7.136, 17.253], [9.894, 7.629, 8.605], [5.764, 9.04, 12.89], [5.708, 5.776, 7.058], [1.197, 8.036, 6.33], [9.944, 6.508, 12.548], [0.794, 8.129, 7.927], [0.125, 5.529, 6.775], [5.721, 8.125, 10.353], [8.999, 10.402, 8.355], [2.305, 1.253, 7.694], [4.207, 2.759, 15.079], [0.942, 1.291, 5.348], [7.701, 0.554, 7.652], [5.988, 5.991, 8.646], [3.509, 1.893, 8.6], [6.956, 10.399, 10.992], [7.889, 7.912, 11.702], [3.031, 5.667, 11.763], [0.524, 9.231, 5.477], [6.587, 8.872, 11.508], [0.344, 5.389, 15.888], [5.39, 1.159, 19.387], [8.339, 3.732, 8.423], [0.834, 6.878, 13.31], [3.242, 3.494, 8.61], [4.696, 9.592, 7.166], [5.389, 7.23, 6.396], [7.774, 2.646, 6.047], [4.857, 0.524, 6.465], [4.173, 8.086, 7.074], [8.112, 5.384, 10.744], [3.883, 7.493, 8.568], [3.593, 0.827, 5.482], [8.497, 3.928, 10.036], [9.57, 4.429, 15.889], [8.922, 6.734, 11.297], [1.544, 5.079, 7.435], [6.196, 0.616, 5.567], [0.46, 2.909, 12.713], [1.918, 4.654, 11.219], [9.942, 7.315, 10.174], [0.556, 6.672, 5.709], [9.218, 0.527, 9.805], [2.179, 6.879, 12.374], [10.387, 0.167, 5.834], [2.803, 8.039, 6.213], [2.924, 4.26, 7.205], [8.175, 0.974, 10.954], [10.269, 0.291, 7.445], [5.011, 2.672, 22.625], [8.581, 0.853, 22.956], [6.098, 4.454, 23.922], [9.568, 9.996, 16.945], [1.824, 6.2, 24.899], [3.885, 1.288, 17.426], [3.385, 1.121, 21.064], [1.573, 6.26, 21.101], [6.819, 7.668, 18.157], [3.465, 7.921, 19.077], [3.078, 7.931, 21.064], [8.434, 8.089, 22.838], [9.509, 0.951, 24.676], [7.624, 2.644, 21.34], [0.456, 7.84, 21.899], [6.097, 0.953, 23.929], [8.295, 2.701, 25.023], [3.153, 7.952, 24.86], [6.986, 6.206, 23.304], [9.173, 1.155, 14.848], [10.136, 2.906, 20.957], [1.824, 9.697, 24.902], [4.073, 7.957, 23.063], [6.987, 2.702, 23.304], [1.586, 2.56, 21.238], [8.293, 6.195, 25.019], [7.113, 8.483, 20.036], [7.625, 9.385, 15.036], [0.664, 0.768, 21.571], [2.181, 4.422, 21.546], [9.511, 4.452, 24.664], [1.724, 9.197, 16.652], [8.579, 4.346, 20.663], [3.149, 0.949, 24.85], [0.072, 2.693, 23.96], [5.225, 6.415, 18.892], [6.987, 9.703, 23.307], [8.526, 4.444, 22.917], [5.024, 6.258, 22.549], [8.292, 9.697, 25.03], [0.071, 6.199, 23.963], [0.071, 9.697, 23.972], [6.096, 7.953, 23.931], [0.784, 4.446, 25.736], [4.096, 4.472, 22.818], [4.127, 0.932, 23.088], [10.473, 8.31, 17.809], [8.215, 4.028, 17.306], [5.498, 2.236, 16.617], [6.923, 4.346, 19.114], [9.509, 7.952, 24.672], [9.062, 7.614, 20.889], [3.151, 4.453, 24.848], [10.135, 5.826, 20.702], [1.215, 7.943, 19.335], [2.497, 9.684, 22.962], [9.786, 9.579, 20.432], [7.61, 6.138, 21.266], [5.378, 9.262, 14.792], [5.011, 9.676, 22.495], [0.784, 0.952, 25.746], [9.119, 1.091, 21.041], [6.392, 3.994, 15.99], [1.572, 4.634, 16.714], [4.767, 4.426, 20.775], [1.823, 2.698, 24.897], [0.782, 7.946, 25.744], [7.119, 10.488, 21.313], [1.315, 9.423, 21.152], [2.54, 6.346, 23.006], [3.676, 10.474, 14.79], [2.544, 2.493, 23.04], [2.663, 5.79, 19.313], [3.815, 4.807, 12.947], [0.054, 1.153, 13.32], [3.094, 5.322, 17.524], [2.51, 9.986, 19.227], [5.048, 9.112, 18.858], [1.475, 2.277, 10.402], [5.976, 2.907, 12.917], [2.206, 2.356, 19.227], [6.397, 6.041, 14.014], [7.412, 6.012, 16.977], [3.339, 1.956, 12.364], [2.248, 9.311, 14.982], [7.594, 1.975, 16.96], [0.081, 6.823, 16.586], [5.982, 5.853, 15.655], [4.349, 3.102, 13.344], [8.151, 0.231, 16.074], [5.784, 7.72, 16.201], [4.236, 5.434, 15.799], [3.432, 1.042, 19.183], [0.974, 5.706, 14.419], [3.537, 8.072, 14.707], [4.533, 4.006, 18.104], [7.14, 9.679, 17.68], [1.391, 0.323, 12.004], [0.9, 8.372, 13.975], [8.112, 0.85, 19.222], [9.362, 4.029, 18.793], [6.056, 0.598, 15.619], [6.684, 10.296, 19.539]]}, "structure_after_r2SCAN": {"cell_angstrom": [10.5, 10.5, 31.0], "elements": "O O Si O Si Si Si O O O O Si O O O O O O O Si O Si O Si O Si Si O O Si O Si O O O O O Si O O Si O Si Si O O Si O O O O Si Si O O O Si O Si O O O O O O O O Si O Si Si O O O O O Hf O O Hf Hf Hf O O Hf O O O O O Hf O O Hf Hf Hf Hf O O O O O Hf O Hf O O O Hf O O O O O O O Hf Hf Hf Hf Hf O Hf Hf O O O O O O Hf O O Hf O O O Hf O O Hf O O O O O Nb Nb O O O O O O O O W O O W W W O O W O O O O O O O O O W", "tags": "1010111001001001011010101001001001000011101110100000010011100111011000101121211111112112222112121211112112212112222211111121211111112111122111111111111111111111111111111111111", "positions_angstrom": [[3.6, 1.02, 9.995], [4.858, 1.587, 7.723], [5.012, 6.927, 9.596], [4.294, 5.002, 6.801], [0.886, 3.507, 11.164], [2.483, 1.232, 11.164], [5.728, 4.794, 19.331], [9.667, 4.363, 6.206], [8.791, 8.791, 8.349], [9.144, 0.688, 12.304], [9.619, 6.216, 7.869], [8.195, 3.984, 6.826], [4.237, 6.023, 10.687], [8.882, 0.385, 5.254], [7.023, 5.058, 6.47], [10.175, 3.969, 10.261], [2.601, 3.229, 5.99], [1.397, 0.484, 14.527], [7.964, 2.579, 10.747], [2.325, 1.642, 6.091], [9.233, 7.542, 18.609], [7.65, 1.052, 6.1], [3.453, 7.168, 17.214], [9.894, 7.629, 8.605], [5.895, 9.062, 12.865], [5.708, 5.776, 7.058], [1.197, 8.036, 6.33], [10.046, 6.604, 12.563], [0.794, 8.129, 7.927], [0.125, 5.529, 6.775], [5.761, 8.153, 10.325], [8.999, 10.402, 8.355], [2.305, 1.253, 7.694], [4.445, 2.786, 15.057], [0.942, 1.291, 5.348], [7.701, 0.554, 7.652], [5.988, 5.991, 8.646], [3.509, 1.893, 8.6], [7.04, 10.415, 10.96], [7.957, 7.922, 11.653], [3.104, 5.669, 11.756], [0.524, 9.231, 5.477], [6.669, 8.89, 11.462], [0.652, 5.409, 15.849], [5.792, 1.204, 19.283], [8.339, 3.732, 8.423], [0.971, 6.939, 13.284], [3.242, 3.494, 8.61], [4.696, 9.592, 7.166], [5.389, 7.23, 6.396], [7.774, 2.646, 6.047], [4.857, 0.524, 6.465], [4.173, 8.086, 7.074], [8.217, 5.382, 10.772], [3.883, 7.493, 8.568], [3.593, 0.827, 5.482], [8.58, 3.935, 10.033], [9.874, 4.454, 15.869], [9.01, 6.749, 11.312], [1.544, 5.079, 7.435], [6.196, 0.616, 5.567], [0.496, 2.919, 12.667], [1.992, 4.652, 11.221], [10.008, 7.314, 10.162], [0.556, 6.672, 5.709], [9.28, 0.529, 9.786], [2.276, 6.927, 12.293], [10.387, 0.167, 5.834], [2.803, 8.039, 6.213], [2.924, 4.26, 7.205], [8.276, 0.976, 10.968], [10.269, 0.291, 7.445], [5.458, 2.667, 22.579], [9.012, 0.836, 22.904], [6.532, 4.443, 23.88], [9.866, 9.956, 16.832], [2.257, 6.19, 24.857], [4.209, 1.29, 17.377], [3.854, 1.118, 21.014], [1.974, 6.25, 21.074], [7.182, 7.689, 18.126], [3.841, 7.95, 19.042], [3.476, 7.919, 21.02], [8.854, 8.092, 22.788], [9.942, 0.941, 24.635], [8.052, 2.646, 21.29], [0.858, 7.835, 21.871], [6.53, 0.943, 23.887], [8.728, 2.691, 24.982], [3.586, 7.941, 24.818], [7.42, 6.196, 23.262], [9.384, 1.2, 14.831], [10.552, 2.911, 20.886], [2.257, 9.687, 24.86], [4.501, 7.94, 23.025], [7.42, 2.692, 23.262], [1.994, 2.566, 21.213], [8.726, 6.185, 24.977], [7.53, 8.528, 19.984], [7.884, 9.4, 14.966], [1.085, 0.775, 21.541], [2.534, 4.421, 21.532], [9.944, 4.442, 24.622], [2.036, 9.276, 16.621], [8.984, 4.354, 20.612], [3.582, 0.939, 24.808], [0.505, 2.683, 23.919], [5.599, 6.435, 18.867], [7.42, 9.693, 23.265], [8.955, 4.448, 22.872], [5.461, 6.243, 22.514], [8.725, 9.687, 24.988], [0.504, 6.189, 23.921], [0.504, 9.687, 23.93], [6.529, 7.943, 23.889], [1.217, 4.436, 25.695], [4.531, 4.459, 22.795], [4.567, 0.928, 23.054], [10.846, 8.333, 17.777], [8.533, 4.03, 17.286], [5.802, 2.262, 16.568], [7.273, 4.355, 19.074], [9.942, 7.941, 24.631], [9.48, 7.62, 20.844], [3.584, 4.443, 24.807], [10.536, 5.836, 20.642], [1.59, 7.961, 19.296], [2.925, 9.674, 22.918], [10.196, 9.585, 20.408], [8.018, 6.147, 21.212], [5.612, 9.288, 14.772], [5.439, 9.659, 22.468], [1.216, 0.941, 25.704], [9.556, 1.102, 20.998], [6.715, 4.014, 15.936], [1.912, 4.658, 16.617], [5.104, 4.432, 20.72], [2.256, 2.688, 24.855], [1.216, 7.936, 25.702], [7.45, 10.554, 21.284], [1.722, 9.42, 21.143], [2.976, 6.341, 22.97], [3.923, 10.525, 14.722], [2.992, 2.485, 22.999], [3.016, 5.785, 19.258], [3.902, 4.835, 12.947], [0.163, 1.164, 13.33], [3.419, 5.352, 17.465], [2.896, 9.995, 19.206], [5.442, 9.13, 18.869], [1.537, 2.277, 10.38], [6.027, 2.888, 12.772], [2.59, 2.366, 19.204], [6.729, 6.057, 13.954], [7.745, 6.036, 16.932], [3.356, 2.012, 12.369], [2.489, 9.377, 14.928], [7.873, 1.971, 16.936], [0.446, 6.847, 16.554], [6.321, 5.876, 15.602], [4.442, 3.122, 13.318], [8.394, 0.196, 16.074], [6.103, 7.742, 16.156], [4.573, 5.479, 15.738], [3.817, 1.058, 19.151], [1.172, 5.73, 14.337], [3.767, 8.116, 14.68], [4.88, 4.05, 18.041], [7.454, 9.702, 17.603], [1.473, 0.287, 11.961], [1.103, 8.413, 13.978], [8.55, 0.803, 19.172], [9.732, 4.048, 18.726], [6.313, 0.614, 15.569], [7.075, 10.338, 19.529]]}, "run_times": ["melt and quench of 2 cells with the learned potential PET-MAD, 64 runs (175 atoms): 2,221 to 6,387 s each on 4 vCPUs (AMD EPYC, Intel Xeon).", "r²SCAN relaxation, 128 runs (175 atoms): 112 to 1,471 s each on 16 vCPUs (AMD EPYC, Intel Xeon).", "HSE06 single point, 4 runs (175 atoms): 628 to 1,194 s each on 16 vCPUs (AMD EPYC, Intel Xeon)."]}